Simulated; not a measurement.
{"formula": "Sc3CrO6", "space_group": "R-3", "property": "a first look at the phonon spectrum and its stability", "method": {"name": "harmonic phonons in a learned potential, starting from the crystal as relaxed in r²SCAN+U (U = 1 eV on Cr)", "program": "the learned potential PET-OMat", "settings": {"potential": "PET-OMat"}, "run_in": "PET-OMat", "by_quantity": ["standard entropy: PET-OMat, harmonic, on a structure that the potential relaxed and DFT didn't, at 298 K", "heat capacity: PET-OMat, harmonic, at constant volume, on a structure that the potential relaxed and DFT didn't, at 298 K", "highest phonon at Γ without LO–TO splitting: PET-OMat, harmonic, on a structure that the potential relaxed and DFT didn't"], "in_general": "The potential, and not DFT, relaxes the crystal. Force constants come from moving each atom in a supercell. A potential has no electric fields or spins, so the LO–TO splitting is missing. In PET-MAD, 14 of 217 non-magnetic crystals known at room temperature have imaginary modes, and nine in ten of the stable ones' entropies lie within 8% of measured ones (CRC Handbook; Robie and Hemingway, 1995). The potential gives the forces, and no DFT is run. Our own scripts relax the crystal, and find the force constants and frequencies at the calculated wavevectors. phonopy interpolates, and the scripts sum over its modes."}, "notes": ["Dispersion: every mode's frequency in cm⁻¹ along three lines from Γ, in the reciprocal axes of the conventional cell, up to the wave that doubles the primitive cell. A point with * is interpolated."], "structure": {"cell": {"a": 8.773, "c": 10.225}, "sites": [["Sc", "18f", 0.0426, 0.2673, 0.2051], ["Cr", "3a", 0, 0, 0], ["Cr", "3b", 0, 0, 0.5], ["O", "18f", 0.0247, 0.2087, 0.4009], ["O", "18f", 0.0274, 0.1867, 0.8784]], "relaxed_in": "r²SCAN+U (U = 1 eV on Cr)", "starting_structure": "a calculated one from the Alexandria database"}, "values": {"has_no_imaginary_phonon_by_a_learned_potential": true, "lowest_optical_phonon_at_Γ_(negative_if_imaginary)_by_a_learned_potential_in_cm⁻¹": 160, "highest_phonon_at_Γ_without_the_LO_shift_by_a_learned_potential_in_cm⁻¹": 665, "lowest_phonon_among_the_waves_that_double_the_cell_(negative_if_imaginary)_by_a_learned_potential_in_cm⁻¹": 106, "most_imaginary_phonon_(negative_or_0_if_there_is_none)_by_a_learned_potential_in_cm⁻¹": 0, "top_of_the_phonon_spectrum_by_a_learned_potential_in_cm⁻¹": 696, "mean_phonon_frequency_by_a_learned_potential_in_cm⁻¹": 370, "ratio_of_the_lowest_phonon_gap's_upper_edge_to_its_lower_(1_if_there_is_no_gap)_by_a_learned_potential": 1, "zero-point_energy_by_a_learned_potential_in_meV_per_atom": 68.9, "vibrational_entropy_at_298_K_by_a_learned_potential_in_J/(K·mol_of_atoms)": 16.1, "harmonic_heat_capacity_at_298_K_by_a_learned_potential_in_J/(K·mol_of_atoms)": 19.0}, "notes_on_the_results": {"notes": ["Harmonic phonons in the learned potential PET-OMat, which learned PBE, from moving each atom in a supercell at least 12 Å across. The potential itself relaxed the crystal, to 11.72 Å³ per atom, and every value here is for that structure, which DFT didn't relax. The potential has no electric fields, so a polar insulator's LO–TO splitting is missing, and the top of its spectrum may be too low. PET-OMat learned the oxides and fluorides of Cr with a Hubbard U. PET-OMat takes no spins as input, and learned mostly from parallel ones.", "Stability: no mode is imaginary at the wavevectors that were calculated, and the interpolation finds none between them, though it can miss a weak instability to a uniform strain.", "At Γ the optical modes are at 160 (×2), 169, 205, 211 (×2), 227 (×2), 231, 241, 259 (×2), 276, 299 (×2), 301, 301 (×2), 310 (×2), 322, 331, 348 (×2), 352 (×2), 362, 371 (×2), 378, 387, 390 (×2), 394 (×2), 401, 412, 416 (×2), 419, 449 (×2), 455, 481 (×2), 511, 518 (×2), 537 (×2), 581, 608 (×2), 610 (×2), 625 and 665 cm⁻¹. The whole spectrum's top is 696 cm⁻¹.", "On the zone's boundary, where a wave doubles the cell, the lowest mode at each point is 106 cm⁻¹ at q = (1/2, 0, 1/2), 136 cm⁻¹ at q = (0, 1/2, 1) and 148 cm⁻¹ at q = (0, 0, 3/2). The softest has 53% of its kinetic energy on Sc, 30% on O and 18% on Cr. Here q is in the reciprocal axes of the conventional cell.", "The spectrum has no gap wider than 6 cm⁻¹.", "The mean frequency is 370 cm⁻¹. By element it is 279 for Sc, 312 for Cr and 426 for O. At 298 K the root-mean-square displacement along one axis, averaged over all directions, is 0.063 Å for Sc, 0.058 Å for Cr and 0.073 Å for O.", "The zero-point energy is 68.9 meV per atom, and the vibrational free energy, with it, is 49 meV per atom at 298 K, −27 at 600 K and −183 at 1000 K. At 298 K the entropy is 16.1 and the heat capacity at constant volume 19.0 J/(K·mol of atoms), which is 76% of 3R. These leave out anharmonicity, thermal expansion and any part of the electrons or spins.", "Along (ζ, 0, 0), ζ = 0: 0 (×3), 160 (×2), 169, 205, 211 (×2), 227 (×2), 231, 241, 259 (×2), 276, 299 (×2), 301, 301 (×2), 310 (×2), 322, 331, 348 (×2), 352 (×2), 362, 371 (×2), 378, 387, 390 (×2), 394 (×2), 401, 412, 416 (×2), 419, 449 (×2), 455, 481 (×2), 511, 518 (×2), 537 (×2), 581, 608 (×2), 610 (×2), 625, 665; ζ = 3/4*: 129, 134, 142, 153, 172, 182, 193, 197, 201, 215, 221, 226, 242, 244, 249, 261, 268, 288, 292, 295, 302, 306, 311, 318, 325, 329, 337, 339, 343, 352, 357, 368, 373, 378, 385, 391, 401, 404, 414, 422, 430, 442, 445, 457, 460, 482, 488, 496, 503, 515, 538, 544, 570, 595, 609, 622, 627, 642, 666, 687; ζ = 3/2: 136, 145, 153, 159, 162, 165, 176, 182, 202, 216, 229, 242, 247, 256, 258, 271, 273, 275, 277, 294, 301, 302, 311, 312, 322, 325, 328, 342, 350, 355, 359, 359, 372, 378, 391, 395, 397, 407, 411, 422, 439, 442, 446, 454, 459, 477, 491, 495, 502, 519, 538, 555, 559, 590, 603, 604, 641, 659, 663, 688.", "Along (ζ, ζ, 0), ζ = 0: as above; ζ = 1/3*: 102, 114, 149, 160, 162, 170, 182, 194, 205, 208, 220, 225, 233, 250, 256, 270, 282, 284, 289, 293, 296, 301, 316, 319, 327, 335, 337, 343, 346, 354, 357, 365, 374, 378, 385, 394, 403, 403, 410, 417, 427, 439, 450, 454, 456, 479, 488, 494, 500, 522, 534, 549, 565, 583, 593, 606, 625, 651, 658, 689; ζ = 1/2: 136, 145, 153, 159, 162, 165, 176, 182, 202, 216, 229, 242, 247, 256, 258, 271, 273, 275, 277, 294, 301, 302, 311, 312, 322, 325, 328, 342, 350, 355, 359, 359, 372, 378, 391, 395, 397, 407, 411, 422, 439, 442, 446, 454, 459, 477, 491, 495, 502, 519, 538, 555, 559, 590, 603, 604, 641, 659, 663, 688.", "Along (0, 0, ζ), ζ = 0: as above; ζ = 3/4*: 102 (×2), 172, 180, 180 (×2), 195 (×2), 196, 219, 228 (×2), 234, 246 (×2), 281 (×2), 291, 296 (×2), 304, 314 (×2), 324 (×2), 327, 341, 341 (×2), 349, 363 (×2), 383 (×2), 389, 396, 410 (×2), 424, 426 (×2), 435, 447, 454 (×2), 493 (×2), 500, 510 (×2), 543 (×2), 552, 609 (×2), 612, 639, 644 (×2), 688; ζ = 3/2: 148 (×2), 151 (×2), 155, 189, 190, 195 (×2), 209, 210 (×2), 245 (×2), 270 (×2), 271, 289 (×2), 300, 309, 310 (×2), 319 (×2), 328, 329 (×2), 334, 350, 360 (×2), 364 (×2), 382, 392 (×2), 405, 406 (×2), 410, 436, 465 (×2), 467, 473 (×2), 507, 521 (×2), 534 (×2), 565, 611, 625 (×2), 632 (×2), 670, 692."]}, "run_times": {"this_calculation": ["The learned potential PET-OMat, relaxation, and finite-displacement phonons in a supercell (160 atoms, 120 displacements): 52 s on 4 vCPUs (AMD EPYC).", "phonopy, phonon spectrum and thermal properties from given force constants (20 atoms): 2 s on 4 vCPUs (AMD EPYC).", "phonopy, phonon dispersion from given force constants (20 atoms): 2 s on 4 vCPUs (AMD EPYC).", "Together these used 3.7 vCPU-minutes."]}}